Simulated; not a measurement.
{"formula": "ZrNi6Ga6", "space_group": "Immm", "property": "orbital make-up of the electronic states", "method": {"name": "r²SCAN, with Löwdin's projections of the states", "program": "our DFT code", "known_error": "In our tests on 61 crystals, our DFT code and VASP agreed within 0.05 eV on a centre and 1 point on a share nine times in ten, but another choice of orbitals often changes a share by 10 to 60% of itself, and typically moves a centre by 0.1 eV, or by 0.3 for an early metal's d and 0.7 for a metal's p."}, "notes": ["Our DFT code projects the states on free atoms' orbitals, made orthogonal by Löwdin's method, and our own script averages over energy, so counts and shares are approximate.", "A shell's centre is the mean energy of the middle 80% of its filled states, over all its element's atoms, and its marks are the means around their 10% and 90% points. Its count includes its share of the bonds, so a formally empty shell has one too.", "Energies are from the Fermi level, and states are counted down to −12 eV, or −17 for Zr 4d, Ga 4s and Ga 4p. A shell may have gaps between its marks, so its centre is a mean and needn't be a level. Weight in a distant band can pull a mark far out, and the centre too.", "Densities of states are of both spins, and are converged to about 5%, except beside narrow peaks and in dips. Those at the Fermi level are averaged over about 0.1 eV, so beside a steep edge they take in its tail.", "The rest of the states lies in shells that aren't named, such as most elements' outer s, or in no orbital, as between the atoms. Most metals' empty p shells aren't projected on, so their neighbours' counts and shares take in part of that weight."], "caution": "The crystal's structure or ground state is in some doubt; see the notes after the results.", "structure": {"cell": {"a": 4.927, "b": 8.095, "c": 8.507}, "sites": [["Zr", "2a", 0, 0, 0], ["Ni", "4h", 0, 0.261, 0.5], ["Ni", "8k", 0.25, 0.25, 0.25], ["Ga", "4g", 0, 0.3388, 0], ["Ga", "4i", 0, 0, 0.3425], ["Ga", "4j", 0.5, 0, 0.1798]], "relaxed_in": "r²SCAN", "starting_structure": "a calculated one from the Alexandria database"}, "values": {"filled_shells": {"Zr 4d": {"electrons_per_atom": 3.2, "centre_eV": -2.64, "lower_mark_eV": -6.6, "upper_mark_eV": -0.3}, "Ni 3d": {"electrons_per_atom": 8.8, "centre_eV": -2.16, "lower_mark_eV": -3.8, "upper_mark_eV": -0.9}, "Ga 4s": {"electrons_per_atom": 1.1, "centre_eV": -6.96, "lower_mark_eV": -10.3, "upper_mark_eV": -2.7}, "Ga 4p": {"electrons_per_atom": 2.3, "centre_eV": -4.02, "lower_mark_eV": -8.6, "upper_mark_eV": -0.9}}, "states_at_the_fermi_level_per_eV_per_atom": 0.54, "mean_states_per_eV_per_atom_in_ranges_from_the_fermi_level": {"−1.5 to 0 eV": 1.09, "−0.3 to 0 eV": 0.53, "0 to 0.3 eV": 0.51, "0 to 1.5 eV": 0.4}, "shares_at_the_fermi_level_percent": {"Ni 3d": 53, "Ga 4p": 26, "Zr 4d": 14, "Ga 4s": 3, "the rest": 3}, "states_at_the_fermi_level_per_eV_per_atom_of_its_element": {"Zr 4d": 0.99, "Ni 3d": 0.62, "Ga 4s": 0.034, "Ga 4p": 0.31}}, "ground_state": {"method": "r²SCAN", "program": "our DFT code", "energy_above_hull_meV_per_atom": 13, "magnetic_order": "ferromagnetic", "kind_of_order_is_decided_in_this_method": false}, "notes_on_the_results": {"notes": ["Within 1.5 eV of the Fermi level the density of states, per eV and atom and averaged over about 0.1 eV, is highest (2.34) at −1.30 eV. It stays above half of that from −1.68 to −0.98 eV, which reaches beyond those 1.5 eV. Within 1.5 eV of the Fermi level it is lowest (0.25) at +1.15 eV.", "The remaining notes are on the crystal's structure and ground state.", "The magnetic order is undecided, since the lowest states are too close to rank with confidence. DFT often gives a metal weak moments that the real one lacks, so this one's may not be real."]}, "run_times": {"this_property": ["Our DFT code, r²SCAN single point with density of states (13 atoms, 8×8×8 k-mesh, 16×16×16 k-mesh for the density of states, spin-polarised): 2.1 min on 16 vCPUs (AMD EPYC)."]}}